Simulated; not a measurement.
{"formula": "Rh3In3Ga", "space_group": "R-3m", "property": "Bader charges", "method": {"name": "r²SCAN, with Bader's analysis of the density", "program": "our DFT code", "known_error": "In our tests on over 100 crystals, our DFT code's and VASP's mean charges of an element differed by 0.01 e in the median, and by about 0.3 e at most, in perchlorates, where our DFT code's match a calculation with all the electrons."}, "notes": ["A Bader charge is not an oxidation state: in a salt it's usually smaller, and in an alloy it also counts how the atoms share the space.", "Our own script averages the atoms' charges, and gives any maximum of the density on a bond between two like atoms of a non-metal or metalloid to those atoms.", "Electrons between the atoms, as in an electride, count as an atom's unless the density has a maximum there."], "values": {"mean_charges_e": {"Rh": -0.75, "In": 0.61, "Ga": 0.41}, "mean_basin_volumes_Å3": {"Rh": 18.9, "In": 17.2, "Ga": 15.1}}, "structure": {"cell": {"a": 8.781, "c": 5.543}, "sites": [["Rh", "9d", 0.5, 0, 0.5], ["In", "9e", 0.5, 0, 0], ["Ga", "3a", 0, 0, 0]], "relaxed_in": "r²SCAN", "starting_structure": "a calculated one from the Alexandria database"}, "ground_state": {"method": "r²SCAN", "program": "our DFT code", "energy_above_hull_meV_per_atom": 83, "magnetic_order": "none"}, "run_times": {"this_property": ["Our DFT code, r²SCAN single point with Bader charges (7 atoms, 9×9×9 k-mesh): 20 s on 4 vCPUs (AMD EPYC)."]}}